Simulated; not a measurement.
{"formula": "Sr7Ni", "space_group": "C2/c", "property": "relaxed structure and formation energy", "method": {"name": "r²SCAN", "program": "dft", "known_error": "On magnetic metals in our tests, it missed measured formation enthalpies by 0.08 eV per atom and volumes by 2% on average. Its competing phases and elements may have used any of our builds. Put on one zero, their energies agreed within 0.13 meV per atom in nine of ten, but about one magnetic run in fifty ended in another state."}, "notes": ["A learned potential took the relaxation's first steps, and DFT finished it. No distortion of lower symmetry was looked for, except any that an order of spins or orbitals brings, so the crystal may be unstable against one.", "The hull is built from a list of measured and predicted phases of these elements, in the same method. Most of those were relaxed by a learned potential and then loosely by DFT, which in a few left the potential's cell as it was.", "In our tests the cohesive energies of 22 transition metals missed by 0.4 eV per atom on average, and a compound carries its elements' errors in proportion.", "The states at the Fermi level are averaged over about 0.1 eV.", "A label such as Sr1 counts that element's sites, in the structure's order.", "Our list of phases has no other structure of this formula, so none was compared.", "r²SCAN can give a metal moments that are too large, or that the real one lacks, and can choose the wrong order."], "caution": "Some of these results are doubtful; see the notes after them.", "structure": {"cell": {"a": 14.855, "b": 7.438, "c": 14.713, "beta": 102.35}, "sites": [["Sr", "4e", 0, 0.0899, 0.25], ["Sr", "8f", 0.077, 0.4091, 0.8952], ["Sr", "8f", 0.1472, 0.072, 0.5353], ["Sr", "8f", 0.2143, 0.4115, 0.1722], ["Ni", "4c", 0.25, 0.25, 0]], "relaxed_in": "r²SCAN", "before_relaxation": {"source": "a guess, made by putting other elements into another crystal's structure, and relaxing or resizing it with learned potentials", "space_group": "C2/c", "cell": {"a": 14.861, "b": 7.474, "c": 14.761, "beta": 102.17}, "sites": [["Sr", "4e", 0, 0.0935, 0.25], ["Sr", "8f", 0.0778, 0.4069, 0.8942], ["Sr", "8f", 0.1464, 0.071, 0.5348], ["Sr", "8f", 0.2142, 0.4121, 0.171], ["Ni", "4c", 0.25, 0.25, 0]]}}, "values": {"formation_energy_eV_per_atom": 0.002, "energy_above_hull_meV_per_atom": 12, "cohesive_energy_eV_per_atom": 2.15, "band_gap_eV": 0.0, "states_at_fermi_level_per_eV_per_atom": 0.71, "unenhanced_sommerfeld_coefficient_mJ_per_K2_per_mol_of_atoms": 1.67, "density_g_per_cm3": 2.81, "volume_Å3_per_atom": 49.62, "magnetic_order": "ferromagnetic", "kind_of_order_is_decided_in_this_method": false, "net_moment_μB_per_formula_unit": 0.47, "dimensions_of_bonding": 3, "is_polar": false, "nearest_neighbours_Å": {"Sr–Ni": 2.95, "Sr–Sr": 4.14}, "neighbours": {"Sr1": "12 Sr at 4.30 to 4.38 Å [anticuboctahedron]", "Sr2": "1 Ni at 2.95 Å and 12 Sr at 4.15 to 4.46 Å", "Sr3": "1 Ni at 2.95 Å and 12 Sr at 4.14 to 4.46 Å", "Sr4": "1 Ni at 2.95 Å and 12 Sr at 4.14 to 4.43 Å", "Ni": "6 Sr at 2.95 Å [octahedron]"}, "lowest_mixture_of_other_formulas": [{"formula": "Sr", "share_of_atoms": 0.792}, {"formula": "Sr2Ni3", "space_group": "P-3m1", "share_of_atoms": 0.208, "formation_energy_eV_per_atom": -0.048, "structure_is_from": "OQMD"}], "energy_above_that_mixture_meV_per_atom": 12}, "notes_on_the_results": {"notes": ["A rougher run with slight opposed spins ended close enough in energy to parallel spins that those may not be the lowest, so the kind of order isn't decided.", "The formation energy is relative to fcc Sr (ferromagnetic in r²SCAN, unlike the real metal; the moments lower that metal by about 8 meV per Sr atom) and ferromagnetic fcc Ni.", "The relaxed crystal is itself among the listed phases, one built by analogy with a form of NaSr₆Ni."]}, "run_times": {"relaxation_and_ground_state": ["The learned potential PET-OMat, first guess at the structure, which DFT may not use (16 atoms): 11 s on 4 vCPUs (AMD EPYC).", "r²SCAN single point (16 atoms, 15 k-points, spin-polarised): 78 s on 4 vCPUs (AMD EPYC).", "r²SCAN single point, 17 runs (light settings): from 11 s (16 atoms, 50 k-points) to 7.5 min (64 atoms, 16 k-points, spin-polarised) on 16 vCPUs (AMD EPYC), summing to 32 min.", "r²SCAN relaxation, 4 runs (spin-polarised): from 96 s (16 atoms, 50 k-points, 5 steps) to 5.8 min (32 atoms, 72 k-points, 2 steps) on 16 vCPUs (AMD EPYC), summing to 14 min.", "r²SCAN single point with band energies (16 atoms, 144 k-points, bands at 102 k-points, spin-polarised): 2.8 min on 16 vCPUs (AMD EPYC).", "Together these used 13 vCPU-hours."]}}